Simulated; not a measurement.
{"formula": "CdGa2Br6", "space_group": "C2/c", "property": "band gap", "method": {"name": "HSE06, without phonons or spin–orbit coupling, but for the values that name the coupling", "program": "dft", "known_error": "In our tests on 31 oxides and halides of Zn, Cd, Ga, In, Ge, Sn or Sb, HSE06's gap was nearly always narrower than the measured one, by 0.55 eV on average."}, "notes": ["HSE06's band edges were sought on its k-mesh, at points where the ground state's bands lie at or near their edges, and where its own levels pointed to a narrower gap. So a place that symmetry doesn't fix is usually taken from those bands, and is only rough.", "Coordinates of k are in the reciprocal axes of the conventional cell."], "caution": "The crystal's structure or ground state is in some doubt; see the notes after the results.", "values": {"band_gap_eV": 3.69, "gap_type": "indirect", "valence_top_at": "near k = (0.59, 0, −0.02)", "conduction_bottom_at": "zone-boundary point k = (1, 0, 0)", "least_direct_gap_eV": 3.72, "least_direct_gap_at": "near k = (0.72, 0, 0.01)", "band_gap_with_spin_orbit_eV": 3.64}, "structure": {"cell": {"a": 14.5, "b": 11.536, "c": 6.704, "beta": 102.04}, "sites": [["Cd", "4e", 0, 0.06, 0.25], ["Ga", "8f", 0.084, 0.4254, 0.2608], ["Br", "8f", 0.1124, 0.0941, 0.6056], ["Br", "8f", 0.1676, 0.4199, 0.6212], ["Br", "8f", 0.1277, 0.2587, 0.1095]], "relaxed_in": "r²SCAN+rVV10", "starting_structure": "a calculated one from the Alexandria database"}, "ground_state": {"method": "r²SCAN+rVV10", "program": "dft", "energy_above_hull_meV_per_atom": 38, "band_gap_eV": 3.03, "magnetic_order": "none"}, "notes_on_the_results": {"notes": ["At their nearest, the two edges' k-points lie 0.19 Å⁻¹ apart.", "The gap with spin–orbit coupling is HSE06's, less the 0.05 eV that the coupling takes from the gap in r²SCAN on this structure.", "The remaining notes are on the crystal's structure and ground state.", "The crystal's relaxation moved far from the starting structure."]}, "run_times": {"this_property": ["HSE06 single point with band energies (18 atoms, 12 k-points, bands at 5 k-points): 33 s on 16 vCPUs (Intel Xeon).", "r²SCAN single point (18 atoms, 24 k-points): 19 s on 4 vCPUs (Intel Xeon).", "r²SCAN single point (18 atoms, 75 k-points): 17 s on 16 vCPUs (Intel Xeon).", "r²SCAN single point with band energies, 2 runs (18 atoms, 24 k-points): 12 s (bands at 16 k-points) and 15 s (bands at 57 k-points) on 16 vCPUs (Intel Xeon).", "r²SCAN+SOC single point with band energies (18 atoms, 24 k-points, with a search for the band edges over many further k-points): 26 s on 16 vCPUs (Intel Xeon).", "Together these used 29 vCPU-minutes.", "Of these, the runs added for a study of the band edges with spin–orbit coupling (methods run: r²SCAN, r²SCAN+SOC) used 20 vCPU-minutes.", "A calculation may also rest on runs that weren't added for it."]}}